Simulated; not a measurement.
{"series": "On CoCl₂(10-14) with one added CoCl₂ unit, one Co atom takes one HCOO after another", "what_changes": "their number", "about": "These values are gathered from the members' own records, and the series may have further members that aren't given here. A pair of members is compared in the methods that have both. The methods disagree on it if two put it in opposite orders, each by more than any stated margin, and it's otherwise too close to tell if one is within that margin. Signs are counted likewise. A percentage is null where the mean size is within the margin. Agreement between methods doesn't show that they're right.", "quantities": [{"quantity": "the energy to take up the last ligand from its acid, in eV", "methods_and_checks": ["A model of a step in thermal atomic layer etching. Materials and reagents are varied systematically, so this pair needn't be a known or workable etch. Each value is the energy of its equation's right side less the left, so a large positive one is a very unfavourable step. What isn't in square brackets is a gas. Each gas is the one written molecule, though some would condense or form dimers, as those of Al and Ga do strongly. Plane-wave PAW DFT, with no zero-point terms. Learned potentials proposed the structures, r²SCAN+rVV10 converged them, and any other method is a single point on those. RPBE has no dispersion term, so can put a state that dispersion binds, as it does a large adsorbed molecule, far too high. This sort missed our check against the temperatures at which chlorosilanes and TiCl₄ begin to etch fluoride powders, which tests only an order. Over 17 cases, the energy of an atom's whole removal from one flat face in r²SCAN+rVV10 put 28 of 38 like pairs (74%) in the measured order, where the mark was 75% and chance gives 50%. Those cases rest on seven slabs, and no other ligand or sort of surface was tested. With two or more ligands on the atom, one search alone can miss a far lower form. "], "members": [{"member": "1", "note": "[surface] + HCOOH → [Co with 1 HCOO] + HCl. It starts from a rebuilt surface, 0.15 eV below the prepared one in r²SCAN+rVV10, in which the Co atom has moved 2.9 Å and has 4 Cl as neighbours. With 1 HCOO, the Co atom has moved 3.4 Å from its place in the rebuilt surface. HSE06-D3(BJ), RPBE and rev-vdW-DF2 are less sure here.", "r²SCAN+rVV10": -0.05, "HSE06-D3(BJ)": -0.12, "rev-vdW-DF2": 0.06, "RPBE": 0.14}, {"member": "2", "note": "[Co with 1 HCOO] + HCOOH → [Co with 2 HCOO] + HCl. It starts from a rebuilt surface, 0.15 eV below the prepared one in r²SCAN+rVV10, in which the Co atom has moved 2.9 Å and has 4 Cl as neighbours. With 1 HCOO, the Co atom has moved 3.4 Å from its place in the rebuilt surface. With 2 HCOO, the Co atom has moved 3.2 Å from its place in the rebuilt surface. HSE06-D3(BJ), RPBE and rev-vdW-DF2 are less sure here.", "r²SCAN+rVV10": -0.19, "HSE06-D3(BJ)": -0.04, "rev-vdW-DF2": 0.04, "RPBE": 0.35}], "agreement": {"margin": 0.03, "all methods but RPBE": {"on_each_member's_sign": {"agree": 0, "disagree": 2}, "on_each_pair's_order": {"agree": 0, "disagree": 1}}, "all methods": {"on_each_member's_sign": {"agree": 0, "disagree": 2}, "on_each_pair's_order": {"agree": 0, "disagree": 1}}, "HSE06-D3(BJ) against r²SCAN+rVV10": {"on_each_member's_sign": {"agree": 2, "disagree": 0}, "on_each_pair's_order": {"agree": 0, "disagree": 1}, "mean_difference": 0.04, "mean_absolute_difference_as_percent_of_the_mean_size": 91.7, "mean_absolute_difference_in_changes_between_members_as_percent_of_their_mean_size": 157.1}, "rev-vdW-DF2 against r²SCAN+rVV10": {"on_each_member's_sign": {"agree": 0, "disagree": 2}, "on_each_pair's_order": {"agree": 0, "disagree": 0, "too_close_to_tell": 1}, "mean_difference": 0.17, "mean_absolute_difference_as_percent_of_the_mean_size": 141.7, "mean_absolute_difference_in_changes_between_members_as_percent_of_their_mean_size": 85.7}, "RPBE against r²SCAN+rVV10": {"on_each_member's_sign": {"agree": 0, "disagree": 2}, "on_each_pair's_order": {"agree": 0, "disagree": 1}, "mean_difference": 0.365, "mean_absolute_difference_as_percent_of_the_mean_size": 304.2, "mean_absolute_difference_in_changes_between_members_as_percent_of_their_mean_size": 250.0}}}, {"quantity": "the energy for the atom to leave with its ligands, in eV", "methods_and_checks": ["A model of a step in thermal atomic layer etching. Materials and reagents are varied systematically, so this pair needn't be a known or workable etch. Each value is the energy of its equation's right side less the left, so a large positive one is a very unfavourable step. What isn't in square brackets is a gas. Each gas is the one written molecule, though some would condense or form dimers, as those of Al and Ga do strongly. Plane-wave PAW DFT, with no zero-point terms. Learned potentials proposed the structures, r²SCAN+rVV10 converged them, and any other method is a single point on those. RPBE has no dispersion term, so can put a state that dispersion binds, as it does a large adsorbed molecule, far too high. This sort missed our check against the temperatures at which chlorosilanes and TiCl₄ begin to etch fluoride powders, which tests only an order. Over 17 cases, the energy of an atom's whole removal from one flat face in r²SCAN+rVV10 put 28 of 38 like pairs (74%) in the measured order, where the mark was 75% and chance gives 50%. Those cases rest on seven slabs, and no other ligand or sort of surface was tested. With two or more ligands on the atom, one search alone can miss a far lower form. "], "members": [{"member": "1", "note": "[Co with 1 HCOO] → [vacancy] + CoCl(HCOO). It starts from a rebuilt surface, 0.15 eV below the prepared one in r²SCAN+rVV10, in which the Co atom has moved 2.9 Å and has 4 Cl as neighbours. With 1 HCOO, the Co atom has moved 3.4 Å from its place in the rebuilt surface. HSE06-D3(BJ), RPBE and rev-vdW-DF2 are less sure here.", "r²SCAN+rVV10": 1.82, "HSE06-D3(BJ)": 1.75, "rev-vdW-DF2": 1.71, "RPBE": 0.63}, {"member": "2", "note": "[Co with 2 HCOO] → [vacancy] + Co(HCOO)₂. It starts from a rebuilt surface, 0.15 eV below the prepared one in r²SCAN+rVV10, in which the Co atom has moved 2.9 Å and has 4 Cl as neighbours. With 2 HCOO, the Co atom has moved 3.2 Å from its place in the rebuilt surface. HSE06-D3(BJ), RPBE and rev-vdW-DF2 are less sure here.", "r²SCAN+rVV10": 2.16, "HSE06-D3(BJ)": 1.96, "rev-vdW-DF2": 1.89, "RPBE": 0.6, "ωB97M-V": 2.1}], "agreement": {"margin": 0.03, "all methods but RPBE": {"on_each_member's_sign": {"agree": 2, "disagree": 0}, "on_each_pair's_order": {"agree": 1, "disagree": 0}}, "all methods": {"on_each_member's_sign": {"agree": 2, "disagree": 0}, "on_each_pair's_order": {"agree": 0, "disagree": 0, "too_close_to_tell": 1}}, "HSE06-D3(BJ) against r²SCAN+rVV10": {"on_each_member's_sign": {"agree": 2, "disagree": 0}, "on_each_pair's_order": {"agree": 1, "disagree": 0}, "mean_difference": -0.135, "mean_absolute_difference_as_percent_of_the_mean_size": 6.8, "mean_absolute_difference_in_changes_between_members_as_percent_of_their_mean_size": 38.2}, "rev-vdW-DF2 against r²SCAN+rVV10": {"on_each_member's_sign": {"agree": 2, "disagree": 0}, "on_each_pair's_order": {"agree": 1, "disagree": 0}, "mean_difference": -0.19, "mean_absolute_difference_as_percent_of_the_mean_size": 9.5, "mean_absolute_difference_in_changes_between_members_as_percent_of_their_mean_size": 47.1}, "RPBE against r²SCAN+rVV10": {"on_each_member's_sign": {"agree": 2, "disagree": 0}, "on_each_pair's_order": {"agree": 0, "disagree": 0, "too_close_to_tell": 1}, "mean_difference": -1.38, "mean_absolute_difference_as_percent_of_the_mean_size": 69.1, "mean_absolute_difference_in_changes_between_members_as_percent_of_their_mean_size": 108.8}}}, {"quantity": "the energy of the whole removal from this site, in eV", "methods_and_checks": ["A model of a step in thermal atomic layer etching. Materials and reagents are varied systematically, so this pair needn't be a known or workable etch. Each value is the energy of its equation's right side less the left, so a large positive one is a very unfavourable step. What isn't in square brackets is a gas. Each gas is the one written molecule, though some would condense or form dimers, as those of Al and Ga do strongly. Plane-wave PAW DFT, with no zero-point terms. Learned potentials proposed the structures, r²SCAN+rVV10 converged them, and any other method is a single point on those. RPBE has no dispersion term, so can put a state that dispersion binds, as it does a large adsorbed molecule, far too high. This sort missed our check against the temperatures at which chlorosilanes and TiCl₄ begin to etch fluoride powders, which tests only an order. Over 17 cases, the energy of an atom's whole removal from one flat face in r²SCAN+rVV10 put 28 of 38 like pairs (74%) in the measured order, where the mark was 75% and chance gives 50%. Those cases rest on seven slabs, and no other ligand or sort of surface was tested. With two or more ligands on the atom, one search alone can miss a far lower form. "], "members": [{"member": "1", "note": "[surface] + HCOOH → [vacancy] + CoCl(HCOO) + HCl. It starts from a rebuilt surface, 0.15 eV below the prepared one in r²SCAN+rVV10, in which the Co atom has moved 2.9 Å and has 4 Cl as neighbours. HSE06-D3(BJ), RPBE and rev-vdW-DF2 are less sure here.", "r²SCAN+rVV10": 1.77, "HSE06-D3(BJ)": 1.63, "rev-vdW-DF2": 1.77, "RPBE": 0.77, "ωB97M-V": 1.51}, {"member": "2", "note": "[surface] + 2 HCOOH → [vacancy] + Co(HCOO)₂ + 2 HCl. It starts from a rebuilt surface, 0.15 eV below the prepared one in r²SCAN+rVV10, in which the Co atom has moved 2.9 Å and has 4 Cl as neighbours. HSE06-D3(BJ), RPBE and rev-vdW-DF2 are less sure here.", "r²SCAN+rVV10": 1.93, "HSE06-D3(BJ)": 1.79, "rev-vdW-DF2": 1.99, "RPBE": 1.09, "ωB97M-V": 1.62}], "agreement": {"margin": 0.03, "all methods but RPBE": {"on_each_member's_sign": {"agree": 2, "disagree": 0}, "on_each_pair's_order": {"agree": 1, "disagree": 0}}, "all methods": {"on_each_member's_sign": {"agree": 2, "disagree": 0}, "on_each_pair's_order": {"agree": 1, "disagree": 0}}, "HSE06-D3(BJ) against r²SCAN+rVV10": {"on_each_member's_sign": {"agree": 2, "disagree": 0}, "on_each_pair's_order": {"agree": 1, "disagree": 0}, "mean_difference": -0.14, "mean_absolute_difference_as_percent_of_the_mean_size": 7.6, "mean_absolute_difference_in_changes_between_members_as_percent_of_their_mean_size": 0.0}, "rev-vdW-DF2 against r²SCAN+rVV10": {"on_each_member's_sign": {"agree": 2, "disagree": 0}, "on_each_pair's_order": {"agree": 1, "disagree": 0}, "mean_difference": 0.03, "mean_absolute_difference_as_percent_of_the_mean_size": 1.6, "mean_absolute_difference_in_changes_between_members_as_percent_of_their_mean_size": 37.5}, "ωB97M-V against r²SCAN+rVV10": {"on_each_member's_sign": {"agree": 2, "disagree": 0}, "on_each_pair's_order": {"agree": 1, "disagree": 0}, "mean_difference": -0.285, "mean_absolute_difference_as_percent_of_the_mean_size": 15.4, "mean_absolute_difference_in_changes_between_members_as_percent_of_their_mean_size": 31.2}, "RPBE against r²SCAN+rVV10": {"on_each_member's_sign": {"agree": 2, "disagree": 0}, "on_each_pair's_order": {"agree": 1, "disagree": 0}, "mean_difference": -0.92, "mean_absolute_difference_as_percent_of_the_mean_size": 49.7, "mean_absolute_difference_in_changes_between_members_as_percent_of_their_mean_size": 100.0}}}, {"quantity": "the energy of the whole removal from the bulk crystal, in eV", "methods_and_checks": ["A model of a step in thermal atomic layer etching. Materials and reagents are varied systematically, so this pair needn't be a known or workable etch. Each value is the energy of its equation's right side less the left, so a large positive one is a very unfavourable step. What isn't in square brackets is a gas. Each gas is the one written molecule, though some would condense or form dimers, as those of Al and Ga do strongly. Plane-wave PAW DFT, with no zero-point terms. Learned potentials proposed the structures, r²SCAN+rVV10 converged them, and any other method is a single point on those. RPBE has no dispersion term, so can put a state that dispersion binds, as it does a large adsorbed molecule, far too high. This sort missed our check against the temperatures at which chlorosilanes and TiCl₄ begin to etch fluoride powders, which tests only an order. Over 17 cases, the energy of an atom's whole removal from one flat face in r²SCAN+rVV10 put 28 of 38 like pairs (74%) in the measured order, where the mark was 75% and chance gives 50%. Those cases rest on seven slabs, and no other ligand or sort of surface was tested. With two or more ligands on the atom, one search alone can miss a far lower form. "], "members": [{"member": "1", "note": "[Co's share of the crystal] + HCOOH → CoCl(HCOO) + HCl.", "r²SCAN+rVV10": 2.52, "HSE06-D3(BJ)": 2.6, "rev-vdW-DF2": 2.22, "RPBE": 1.17, "ωB97M-V": 2.55}, {"member": "2", "note": "[Co's share of the crystal] + 2 HCOOH → Co(HCOO)₂ + 2 HCl. RPBE is less sure here.", "r²SCAN+rVV10": 2.67, "HSE06-D3(BJ)": 2.76, "rev-vdW-DF2": 2.44, "RPBE": 1.49, "ωB97M-V": 2.67}], "agreement": {"margin": 0.03, "all methods but RPBE": {"on_each_member's_sign": {"agree": 2, "disagree": 0}, "on_each_pair's_order": {"agree": 1, "disagree": 0}}, "all methods": {"on_each_member's_sign": {"agree": 2, "disagree": 0}, "on_each_pair's_order": {"agree": 1, "disagree": 0}}, "HSE06-D3(BJ) against r²SCAN+rVV10": {"on_each_member's_sign": {"agree": 2, "disagree": 0}, "on_each_pair's_order": {"agree": 1, "disagree": 0}, "mean_difference": 0.085, "mean_absolute_difference_as_percent_of_the_mean_size": 3.3, "mean_absolute_difference_in_changes_between_members_as_percent_of_their_mean_size": 6.7}, "rev-vdW-DF2 against r²SCAN+rVV10": {"on_each_member's_sign": {"agree": 2, "disagree": 0}, "on_each_pair's_order": {"agree": 1, "disagree": 0}, "mean_difference": -0.265, "mean_absolute_difference_as_percent_of_the_mean_size": 10.2, "mean_absolute_difference_in_changes_between_members_as_percent_of_their_mean_size": 46.7}, "ωB97M-V against r²SCAN+rVV10": {"on_each_member's_sign": {"agree": 2, "disagree": 0}, "on_each_pair's_order": {"agree": 1, "disagree": 0}, "mean_difference": 0.015, "mean_absolute_difference_as_percent_of_the_mean_size": 0.6, "mean_absolute_difference_in_changes_between_members_as_percent_of_their_mean_size": 20.0}, "RPBE against r²SCAN+rVV10": {"on_each_member's_sign": {"agree": 2, "disagree": 0}, "on_each_pair's_order": {"agree": 1, "disagree": 0}, "mean_difference": -1.27, "mean_absolute_difference_as_percent_of_the_mean_size": 48.7, "mean_absolute_difference_in_changes_between_members_as_percent_of_their_mean_size": 113.3}}}]}